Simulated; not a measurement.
{"subject": "Segregation of Ni to the coincidence interface of Ru(0001) with Si-terminated 3C-SiC(111)", "series": ["Guests at the coincidence interface of Ru(0001) with Si-terminated 3C-SiC(111), in which the guest changes", "Ni at the interfaces of Ru (hcp), in which the other material or the faces that meet changes"], "method": "Plane-wave PAW r²SCAN, at a cutoff of 480 eV, with no spin–orbit coupling, zero-point energy or entropy. The periodic cell has 156 sites and one guest for every 0.76 nm² of the interface, 9.4 Å from its images. Its size is fixed, and its second interface, whose atoms are held, is 14.8 Å away across the Ru. The learned potential PET-MAD proposed forms at the interface from 19 starts. r²SCAN relaxed 4 of those forms, mostly the likeliest to be lowest. The perfect crystal, in a cell of 96 sites, was searched likewise. The starts had the guest both on sites and in holes, and an atom that it replaces goes to the perfect crystal. A guest beside a vacancy wasn't tried, and a large one may lie lower there. Nor was it tried on the sites of the SiC or inside that, where it may lie lower. Relaxations ran to 0.015 eV/Å, looser than the program's default, on 6 k-points with a Gaussian smearing of 0.25 eV. Each energy is a single point on 31 k-points, at a smearing of 0.15 eV, with a search for lower electronic states, extrapolated to no smearing. In those the program solves a few k-points and interpolates to the rest, which isn't its default, and the search's trials take a coarser mesh. The other cells' meshes are about as dense. The other methods are such single points on r²SCAN's lowest structures, scaled to their own volume of Ru: PBEsol (390 eV, lengths × 0.9954) and RPBE (390 eV, lengths × 1.0116). Neighbours are an element's atoms up to 1.25 times as far as its nearest. A segregation energy is a form's energy less that of the guest's lowest form in the perfect crystal, so a negative one means that the interface binds it. Whether the guest would dissolve or precipitate isn't tested.", "known_errors": "In our tests on 6 cases at interfaces, twice the area moved the lowest segregation energy by 0.04 eV on average (8% of the mean size, and at most 0.11 eV), and the change in the work of separation by 0.07 eV on average (8% of the mean size, and at most 0.18 eV). Harder searches on other potentials found a form over 0.05 eV lower, in the bulk or at the interface, in none of 20 random cases, and on the faces in 4 of 20. None of those tests had a compound wire or SiO2. ", "lab_check": "Too few measurements could be compared to pass or fail our segregation energies at interfaces. Against the only one, a loosely measured enthalpy at Al's interface with Al₂O₃, r²SCAN bound the guest too weakly, by 57% of the measured size.", "clean_interface": {"method": "r²SCAN", "surface_cells_of_wire_and_partner": [4, 3], "angle_between_their_shortest_lattice_vectors_deg": 30.0, "wire_strain_percent": 0, "partner_principal_strains_percent": [1.4, 1.4], "wire_thickness_A": 14.8, "partner_thickness_A": 10.3, "wire_atoms_in_a_full_layer": 12, "wire_atoms_added_at_the_interface": 0, "wires_outer_layers": [{"atoms": 12, "spacing_from_the_partners_first_layer_A": 2.27}], "pairs_across_the_interface": {"Ru-C": {"shortest_A": 2.71}, "Ru-Si": {"shortest_A": 2.44, "within_3.08_A": {"pairs_per_nm2": 23.7, "mean_A": 2.65}}}, "work_of_separation_J_m2": 4.11, "work_of_parting_one_layer_within_the_wire_J_m2": 5.15, "found_by": "learned potentials' searches over translations and the number of the wire's atoms, with the lowest forms relaxed in r²SCAN. The orientation and termination were chosen, and the interface was kept sharp."}, "in_the_perfect_crystal": [{"form": "in place of Ru", "r²SCAN": {"site_without_the_guest": {"neighbours": "12 Ru at a mean 2.67 Å", "Voronoi_volume_A3": 13.5}, "guest_to_neighbours_A": {"Ru": [2.63, 2.63, 2.63, 2.63, 2.63, 2.63, 2.69, 2.69, 2.69, 2.69, 2.69, 2.7]}, "guest_Voronoi_volume_A3": 13.3, "largest_move_of_the_host_A": 0.02, "guest_Bader_charge_e": 0.01, "guest_Hirshfeld_moment_muB": 0.0}, "PBEsol": {"guest_Hirshfeld_moment_muB": 0.0}, "RPBE": {"guest_Hirshfeld_moment_muB": 0.0}}], "at_the_interface": [{"form": "in place of Ru, 1.2 Å from the plane", "such_places_per_nm2": 11.84, "r²SCAN": {"site_without_the_guest": {"neighbours": "1 Si at a mean 2.44 Å and 9 Ru at a mean 2.67 Å", "Voronoi_volume_A3": 14.2}, "guest_to_neighbours_A": {"Si": [2.37], "Ru": [2.57, 2.6, 2.61, 2.64, 2.69, 2.69, 2.71, 2.72, 2.75]}, "guest_Voronoi_volume_A3": 14.0, "largest_move_of_the_host_A": 0.06, "guest_Bader_charge_e": -0.13, "guest_Hirshfeld_moment_muB": 0.0, "segregation_energy_eV": -0.56}, "PBEsol": {"guest_Hirshfeld_moment_muB": 0.0}, "RPBE": {"guest_Hirshfeld_moment_muB": 0.0}}, {"form": "in place of Ru, 1.0 Å from the plane (the roomiest site)", "such_places_per_nm2": 3.95, "r²SCAN": {"site_without_the_guest": {"neighbours": "9 Ru at a mean 2.70 Å, 1 C at a mean 2.71 Å and 3 Si at a mean 2.86 Å", "Voronoi_volume_A3": 14.3}, "guest_to_neighbours_A": {"Ru": [2.61, 2.61, 2.61, 2.62, 2.63, 2.63, 2.72, 2.72, 2.72], "C": [2.9], "Si": [2.94, 2.94, 2.95]}, "guest_Voronoi_volume_A3": 14.1, "largest_move_of_the_host_A": 0.05, "guest_Bader_charge_e": 0.07, "guest_Hirshfeld_moment_muB": 0.0, "segregation_energy_eV": -0.19}}, {"form": "in place of Ru, 3.2 Å from the plane (the tightest site)", "such_places_per_nm2": 3.95, "r²SCAN": {"site_without_the_guest": {"neighbours": "12 Ru at a mean 2.66 Å", "Voronoi_volume_A3": 13.2}, "guest_to_neighbours_A": {"Ru": [2.57, 2.57, 2.57, 2.58, 2.58, 2.59, 2.68, 2.68, 2.69, 2.7, 2.7, 2.71]}, "guest_Voronoi_volume_A3": 12.9, "largest_move_of_the_host_A": 0.07, "guest_Bader_charge_e": 0.03, "guest_Hirshfeld_moment_muB": 0.0, "segregation_energy_eV": -0.11}}, {"form": "in place of Ru, 3.2 Å from the plane", "such_places_per_nm2": 11.84, "r²SCAN": {"site_without_the_guest": {"neighbours": "12 Ru at a mean 2.66 Å", "Voronoi_volume_A3": 13.4}, "guest_to_neighbours_A": {"Ru": [2.53, 2.59, 2.6, 2.62, 2.62, 2.65, 2.65, 2.69, 2.7, 2.71, 2.74, 2.74]}, "guest_Voronoi_volume_A3": 13.1, "largest_move_of_the_host_A": 0.07, "guest_Bader_charge_e": 0.03, "guest_Hirshfeld_moment_muB": 0.0, "segregation_energy_eV": 0.03}}], "lowest_form": {"segregation_energy_eV": {"r²SCAN": -0.56, "PBEsol": -0.6, "RPBE": -0.52}, "agreement": "The methods agree on the sign. In r²SCAN, PBEsol and RPBE the interface binds the guest. They span 0.08 eV, or 13% of the largest."}, "cohesion": {"method": "The cell is parted between its two materials by 13 Å of vacuum, with a dipole correction, and relaxed. The change in the work of separation is the guest's energy on the faces less that in its lowest form at the interface (Rice and Wang's measure), so a positive one strengthens it and a negative one embrittles it. This is ideal brittle parting, with no plasticity, and it matters only as far as the guest gathers there. r²SCAN relaxed 4 of the potential's forms on the faces. The two materials stay joined at the cell's second interface.", "lab_check": "This sort missed its lab check, of the sign of a guest's effect on adhesion. With the guest in the lowest form that counted on either face, r²SCAN (in some cases r²SCAN+rVV10) had the right sign in 12 of 13 cases where it lowers a measured adhesion, and in 6 of 11 where it raises one (3 of 11 before we found values on oxides' faces unsound, and stopped counting them). With the guest kept on the wire's face those were 9 of 13 and 9 of 11. Most of the measurements are loose, and a bare face can be far more reactive than a real one.", "doubts": ["Some of these results are doubtful; see the notes after them."], "with_the_guest_on_the_face_of_the_wire": {"form": "in place of Ru, in the outermost plane of the face of Ru", "r²SCAN": {"site_without_the_guest": {"neighbours": "9 Ru at a mean 2.66 Å"}, "guest_to_neighbours_A": {"Ru": [2.55, 2.55, 2.55, 2.7, 2.7, 2.7, 2.7, 2.7, 2.7]}, "largest_move_of_the_host_A": 0.03, "guest_Bader_charge_e": -0.02, "guest_Hirshfeld_moment_muB": 0.0, "change_in_work_function_eV": -0.02, "segregation_energy_eV": -0.44}, "PBEsol": {"guest_Hirshfeld_moment_muB": 0.0}, "RPBE": {"guest_Hirshfeld_moment_muB": 0.0}, "change_in_work_of_separation_eV_per_guest": {"r²SCAN": 0.12, "PBEsol": 0.13, "RPBE": 0.06}, "at_this_coverage": {"r²SCAN": {"J_m2": 0.03, "percent_of_the_clean_work": 0.6}}, "agreement": "The methods agree on the sign. In r²SCAN, PBEsol and RPBE it raises the work of separation of the interface. They span 0.07 eV, or 54% of the largest."}, "with_the_guest_on_the_face_of_the_other_material": {"form": "added, 1.4 Å beyond the outermost plane of the face of SiC", "r²SCAN": {"guest_to_neighbours_A": {"C": [2.1], "Si": [2.26, 2.26, 2.26]}, "largest_move_of_the_host_A": 0.11, "guest_Bader_charge_e": -0.17, "guest_Hirshfeld_moment_muB": 1.53, "change_in_work_function_eV": -0.16, "segregation_energy_eV": -0.24}, "PBEsol": {"guest_Hirshfeld_moment_muB": 1.43}, "RPBE": {"guest_Hirshfeld_moment_muB": 1.45}, "change_in_work_of_separation_eV_per_guest": {"r²SCAN": 0.33, "PBEsol": 0.33, "RPBE": 0.16}, "at_this_coverage": {"r²SCAN": {"J_m2": 0.07, "percent_of_the_clean_work": 1.7}}, "agreement": "The methods agree on the sign. In r²SCAN, PBEsol and RPBE it raises the work of this parting, which isn't the easiest. They span 0.17 eV, or 52% of the largest."}, "notes_on_the_results": {"doubts": ["In r²SCAN, PBEsol and RPBE, on the faces, the cell without the guest is magnetic, and the guest can change its moments."]}}, "structure": {"about": "The lowest form at the interface, relaxed in r²SCAN, in Å, from the guest outwards. The interface is normal to z.", "cell": [[8.113, 4.684, 0.0], [-8.113, 4.684, 0.0], [0.0, 0.0, 25.065]], "atoms": "Ni 0.00 0.00 0.00; Si 0.40 -0.70 2.23; Ru -0.01 -1.51 -2.08; Ru -1.36 0.82 -2.06; Ru 1.32 0.81 -2.10; Ru 1.32 -2.28 0.17; Ru 2.68 0.08 -0.03; Ru 1.29 2.36 -0.03; Ru -1.40 -2.32 -0.03; Ru -2.72 0.08 -0.03; Ru -1.38 2.37 0.12; Si 0.48 2.38 2.27; C -1.38 -0.74 2.94; C 1.31 0.81 2.96; Si -2.32 0.78 2.27; Ru 2.66 -1.53 -2.07; Ru -2.73 -1.53 -2.08; Ru -0.03 3.14 -2.07; C 1.32 -2.30 2.80; Si 3.09 0.77 2.26; Si -2.23 -2.31 2.27; C -1.38 2.38 2.81; Ru -0.03 0.04 -4.19; Si 3.19 -2.31 2.27; Si 0.38 -3.92 2.27; Ru 1.32 -3.85 -2.07; Ru 4.02 0.83 -2.08; Ru -1.38 -3.86 -2.09; Ru -0.01 -4.61 -0.03; Ru 4.00 -2.31 -0.03; Ru -4.08 0.82 -2.09; Ru -4.08 -2.30 0.14; Ru 1.32 -2.30 -4.19; Ru -1.37 -2.30 -4.20; Ru 2.68 0.03 -4.20; Ru -2.72 0.04 -4.19; Ru 1.34 2.38 -4.20; Ru -1.38 2.37 -4.19; C 4.02 -0.74 2.97; Si -1.38 -0.74 4.82; Si 1.32 0.82 4.82; C -1.38 -3.86 2.98; C -4.09 0.82 2.99; Ru 5.41 0.01 -0.04; Ru -5.41 0.01 -0.03; Si 1.32 -2.30 4.77; C -4.09 -2.30 2.81; Si -1.38 2.38 4.77; C -0.49 0.83 5.43; Si -5.02 -0.68 2.27; C 2.22 -0.75 5.43; C -0.47 -2.30 5.43; Ru 5.40 -1.52 -2.08; Ru -5.42 -1.52 -2.07; Ru 4.04 -2.30 -4.19; Ru -0.02 -4.66 -4.19; Si 5.80 -0.69 2.27; Ru -4.08 -2.30 -4.19; C 2.24 2.38 5.43; Si 4.03 -0.74 4.83; C -3.19 -0.76 5.43; Si -1.38 -3.86 4.84; Si -4.09 0.82 4.84; Ru 1.33 0.82 -6.33; Ru -0.03 -1.52 -6.35; Ru -1.38 0.81 -6.35; Si -4.09 -2.30 4.77; C -0.49 3.93 5.44; C -3.17 2.38 5.43; Ru 5.38 0.04 -4.19; Ru -5.44 0.04 -4.19; Ru 2.68 -1.52 -6.34; Ru -2.73 -1.52 -6.33; Ru -0.02 3.16 -6.33; C 4.92 0.83 5.43; Si -0.49 0.83 7.32; C -6.79 -0.74 2.97; Ru -1.38 -3.87 -6.33; Ru 1.33 -3.87 -6.34; Ru 4.03 0.81 -6.35; Ru -4.08 0.82 -6.32; Si 2.22 -0.75 7.33; Si -0.47 -2.30 7.32; C 0.42 -0.72 7.94; Si 2.23 2.38 7.32; Si -3.19 -0.75 7.32; C -5.90 0.83 5.43; C 0.44 2.38 7.94; C -2.29 0.80 7.94; Si -0.48 3.93 7.33; Si -3.17 2.38 7.33; Si -6.79 -0.74 4.83; Ru 5.38 -1.52 -6.35; Ru -0.02 0.04 -8.48; Ru -5.43 -1.52 -6.35; C 3.11 0.80 7.94; C -2.26 -2.31 7.94; C 3.15 -2.31 7.94; C 0.41 -3.88 7.94; Si 4.92 0.83 7.33; Ru 1.33 -2.30 -8.47; Ru 2.68 0.04 -8.49; Ru -1.38 -2.30 -8.49; Ru -1.38 2.38 -8.48; Ru 1.33 2.38 -8.49; Ru -2.73 0.04 -8.49; C -4.99 -0.73 7.94; Si -5.89 0.83 7.33; Ru 4.03 -2.30 -8.49; Ru -0.03 -4.64 -8.49; Ru -4.08 -2.30 -8.47; C 5.82 -0.72 7.94; Si 0.43 -0.75 9.85; Ru 5.39 0.04 -8.49; Ru -5.43 0.04 -8.49; Si -2.27 0.83 9.85; Si 0.41 2.38 9.85; Si 3.14 0.83 9.85; Si -2.29 -2.30 9.85; Si 3.12 -2.30 9.85; Si 0.43 -3.86 9.85; C -1.38 -0.74 10.50; C 1.33 0.82 10.53; C 1.33 -2.30 10.32; C -1.38 2.38 10.32; Ru -0.04 -1.52 -10.62; Ru 1.32 0.82 -10.62; Ru -1.38 0.81 -10.62; Ru 2.69 -1.52 -10.62; Si -4.98 -0.75 9.85; Ru -2.72 -1.52 -10.62; Ru -0.02 3.17 -10.62; C 4.03 -0.74 10.50; C -1.38 -3.87 10.53; C -4.08 0.82 10.53; C -4.08 -2.30 10.32; Ru -1.38 -3.86 -10.61; Ru 1.33 -3.88 -10.62; Ru 4.03 0.81 -10.62; Ru -4.08 0.82 -10.61; Si 5.83 -0.75 9.85; Ru 5.37 -1.52 -10.62; Ru -5.44 -1.52 -10.62; Ru -0.03 0.03 12.36; C -6.79 -0.74 10.50; Ru 2.68 0.04 12.36; Ru -1.39 -2.30 12.36; Ru 1.32 2.38 12.36; Ru -2.73 0.04 12.36; Ru 1.33 -2.30 12.41; Ru -1.38 2.38 12.41; Ru 4.02 -2.30 12.36; Ru -0.02 -4.64 12.36; Ru -4.08 -2.30 12.41; Ru 5.38 0.03 12.36; Ru -5.43 0.03 12.36"}, "run_times": ["relaxations with the learned potential PET-MAD, which propose the guest's sites, 3 runs (96 to 156 atoms): 146 to 242 s each on 16 vCPUs (AMD EPYC, Intel Xeon).", "r²SCAN relaxation, 5 runs (96 to 156 atoms): 82 to 1,394 s each on 8 vCPUs (AMD EPYC, Intel Xeon).", "r²SCAN single point, with a search for lower electronic states, in the DFT code (96 atoms): 746 s on 8 vCPUs (AMD EPYC).", "r²SCAN single point, with a search for lower electronic states, in the DFT code, 4 runs (96 to 157 atoms): 28 to 151 s each on one H100.", "PBEsol stresses of the perfect crystal, for its lattice, in the DFT code (2 atoms): 13 s on 16 vCPUs (AMD EPYC).", "PBEsol single point, with a search for lower electronic states, in the DFT code, 2 runs (96 atoms): 249 to 510 s each on 8 vCPUs (AMD EPYC, AMD EPYC 9755).", "RPBE stresses of the perfect crystal, for its lattice, in the DFT code (2 atoms): 13 s on 16 vCPUs (AMD EPYC).", "RPBE single point, with a search for lower electronic states, in the DFT code, 2 runs (96 atoms): 295 to 514 s each on 8 vCPUs (AMD EPYC, AMD EPYC 9755).", "r²SCAN relaxation, 4 runs (156 atoms): 493 to 1,127 s each on 16 vCPUs (AMD EPYC, AMD EPYC 9755, Intel Xeon).", "r²SCAN single point, with a search for lower electronic states, in the DFT code (156 atoms): 893 s on 16 vCPUs (AMD EPYC).", "r²SCAN single point, with a search for lower electronic states, in the DFT code, 4 runs (156 atoms): 386 to 1,502 s each on 32 vCPUs (AMD EPYC, Intel Xeon).", "PBEsol single point, with a search for lower electronic states, in the DFT code, 5 runs (156 to 157 atoms): 29 to 74 s each on one H100.", "RPBE single point, with a search for lower electronic states, in the DFT code, 5 runs (156 to 157 atoms): 24 to 71 s each on one H100.", "r²SCAN relaxation, 6 runs (156 to 157 atoms): 27 to 43 s each on one H100."]}